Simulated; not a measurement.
{"formula": "YScWO6", "space_group": "P-31c", "property": "infrared spectrum", "method": {"name": "r²SCAN, from the harmonic vibrations at Γ and the Born charges", "program": "dft", "known_error": "In our tests of r²SCAN on 200 measured infrared and Raman lines of 41 crystals, half of the frequencies were within 1.6% and nine in ten within 7%, soft ones worst, but no intensity was compared with a measurement."}, "notes": ["By symmetry, the optical modes are 3A1g + 8Eg, seen in Raman spectra alone; 5A2u + 9Eu, seen in infrared spectra alone; and 4A1u + 5A2g, seen in neither.", "Only a few kinds of bond are examined in naming a mode's motion, so it may also stretch others.", "The lines are at their harmonic, transverse frequencies. Stability away from Γ wasn't calculated. Intensities are areas, averaged over directions and for a mole of the formula as it's written. A relative one has the largest as 100, and is null where symmetry forbids the line. Brackets give the direction of the field that is absorbed. Only the main shares of the kinetic energy are given.", "The values leave out spin–orbit coupling.", "The remaining notes are on the crystal's structure and ground state.", "In a wide-gap oxide of Ti, V, Nb, Ta, Mo or W, the gap in r²SCAN is typically 0 to 15% below the measured edge of absorption, by our tests.", "With spin–orbit coupling a gap in r²SCAN is usually too narrow, so it needn't be nearer the real one than the gap without."], "values": {"infrared_active_lines": 14, "strongest_line_cm-1": 277, "its_intensity_km_per_mol": 3500, "total_intensity_km_per_mol": 11875, "highest_polar_longitudinal_frequency_cm-1": 756, "lines": [{"frequency_cm-1": 91, "symmetry": "A2g", "relative_intensity": null, "raman_active": false, "kinetic_energy": "W 76%, Sc 17%"}, {"frequency_cm-1": 100, "symmetry": "Eg", "relative_intensity": null, "raman_active": true, "kinetic_energy": "W 61%, O 25%"}, {"frequency_cm-1": 104, "symmetry": "A2u (∥ c)", "relative_intensity": 3, "raman_active": false, "kinetic_energy": "Sc 63%, W 30%"}, {"frequency_cm-1": 128, "symmetry": "Eu (⊥ c)", "relative_intensity": 13, "raman_active": false, "kinetic_energy": "Y 89%"}, {"frequency_cm-1": 148, "symmetry": "A2g", "relative_intensity": null, "raman_active": false, "kinetic_energy": "Sc 67%, O 26%"}, {"frequency_cm-1": 149, "symmetry": "A2u (∥ c)", "relative_intensity": 13, "raman_active": false, "kinetic_energy": "Y 58%, O 39%"}, {"frequency_cm-1": 174, "symmetry": "Eu (⊥ c)", "relative_intensity": 19, "raman_active": false, "kinetic_energy": "Y 77%"}, {"frequency_cm-1": 194, "symmetry": "Eu (⊥ c)", "relative_intensity": 4, "raman_active": false, "kinetic_energy": "O 95%"}, {"frequency_cm-1": 227, "symmetry": "A1u", "relative_intensity": null, "raman_active": false, "kinetic_energy": "Y 96%"}, {"frequency_cm-1": 236, "symmetry": "Eg", "relative_intensity": null, "raman_active": true, "kinetic_energy": "O 94%"}, {"frequency_cm-1": 277, "symmetry": "Eu (⊥ c)", "relative_intensity": 100, "raman_active": false, "kinetic_energy": "O 67%, W 18%"}, {"frequency_cm-1": 280, "symmetry": "A2u (∥ c)", "relative_intensity": 3, "raman_active": false, "kinetic_energy": "O 66%, Y 20%"}, {"frequency_cm-1": 288, "symmetry": "Eg", "relative_intensity": null, "raman_active": true, "kinetic_energy": "O 80%"}, {"frequency_cm-1": 314, "symmetry": "A2g", "relative_intensity": null, "raman_active": false, "kinetic_energy": "O 90%"}, {"frequency_cm-1": 336, "symmetry": "A1u", "relative_intensity": null, "raman_active": false, "kinetic_energy": "O 100%"}, {"frequency_cm-1": 345, "symmetry": "Eu (⊥ c)", "relative_intensity": 3, "raman_active": false, "kinetic_energy": "Sc 70%, W 20%"}, {"frequency_cm-1": 347, "symmetry": "Eg", "relative_intensity": null, "raman_active": true, "kinetic_energy": "Sc 73%, W 18%"}, {"frequency_cm-1": 377, "symmetry": "A1g", "relative_intensity": null, "raman_active": true, "kinetic_energy": "O 100%"}, {"frequency_cm-1": 387, "symmetry": "Eu (⊥ c)", "relative_intensity": 61, "raman_active": false, "kinetic_energy": "O 93%"}, {"frequency_cm-1": 413, "symmetry": "Eg", "relative_intensity": null, "raman_active": true, "kinetic_energy": "O 97%"}, {"frequency_cm-1": 438, "symmetry": "A2u (∥ c)", "relative_intensity": 17, "raman_active": false, "kinetic_energy": "O 78%, Sc 18%"}, {"frequency_cm-1": 450, "symmetry": "A2g", "relative_intensity": null, "raman_active": false, "kinetic_energy": "O 92%"}, {"frequency_cm-1": 461, "symmetry": "Eu (⊥ c)", "relative_intensity": 26, "raman_active": false, "kinetic_energy": "O 98%"}, {"frequency_cm-1": 472, "symmetry": "Eg", "relative_intensity": null, "raman_active": true, "kinetic_energy": "O 99%"}, {"frequency_cm-1": 523, "symmetry": "A2u (∥ c)", "relative_intensity": 47, "raman_active": false, "kinetic_energy": "O 87%", "motion": "stretches W–O"}, {"frequency_cm-1": 567, "symmetry": "Eu (⊥ c)", "relative_intensity": 28, "raman_active": false, "kinetic_energy": "O 99%", "motion": "stretches W–O"}, {"frequency_cm-1": 581, "symmetry": "Eg", "relative_intensity": null, "raman_active": true, "kinetic_energy": "O 99%", "motion": "stretches W–O"}, {"frequency_cm-1": 584, "symmetry": "A1g", "relative_intensity": null, "raman_active": true, "kinetic_energy": "O 100%"}, {"frequency_cm-1": 590, "symmetry": "A1u", "relative_intensity": null, "raman_active": false, "kinetic_energy": "O 98%"}, {"frequency_cm-1": 592, "symmetry": "Eu (⊥ c)", "relative_intensity": 2, "raman_active": false, "kinetic_energy": "O 98%", "motion": "stretches W–O"}, {"frequency_cm-1": 618, "symmetry": "Eg", "relative_intensity": null, "raman_active": true, "kinetic_energy": "O 97%", "motion": "stretches W–O"}, {"frequency_cm-1": 739, "symmetry": "A2g", "relative_intensity": null, "raman_active": false, "kinetic_energy": "O 86%", "motion": "stretches W–O"}, {"frequency_cm-1": 808, "symmetry": "A1u", "relative_intensity": null, "raman_active": false, "kinetic_energy": "O 99%", "motion": "stretches W–O"}, {"frequency_cm-1": 811, "symmetry": "A1g", "relative_intensity": null, "raman_active": true, "kinetic_energy": "O 100%", "motion": "stretches W–O"}]}, "structure": {"cell": {"a": 5.259, "c": 9.581}, "sites": [["Y", "2b", 0, 0, 0], ["Sc", "2c", "1/3", "2/3", 0.25], ["W", "2d", "2/3", "1/3", 0.25], ["O", "12i", 0.0248, 0.3685, 0.6385]], "relaxed_in": "r²SCAN", "starting_structure": "a calculated one from the Alexandria database"}, "ground_state": {"method": "r²SCAN", "program": "dft", "energy_above_hull_meV_per_atom": 33, "magnetic_order": "none"}, "notes_on_the_results": {"notes": ["The Born charges, as means over directions and each element's atoms, are 4.59 for Y, 3.72 for Sc, 7.45 for W and −2.63 for O. A line's dipole needn't follow from the mean Born charges, since their principal values run from 2.00 to 4.58 for Sc and from −4.21 to −1.16 for O."]}, "run_times": {"this_property": ["r²SCAN DFPT Γ-point phonons, permittivity and Born charges with their ground state (18 atoms, 48 k-points, further k-points of its own for the field's response): 40 s on 16 vCPUs (AMD EPYC)."]}}